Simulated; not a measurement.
{"formula": "Nb12Sn3Ge", "space_group": "Pmmm", "property": "plasma frequency and Fermi velocity", "method": {"name": "r²SCAN", "program": "The DFT code and BoltzTraP2 26.3.1", "known_error": "In our tests on 28 metals, its plasma frequencies missed the measured ones by 13% in the median and were mostly too high, most of all in the magnets Fe and FeSn, at 1.7 and 2.6 times the measured."}, "notes": ["BoltzTraP2 interpolated the bands from 2197 irreducible k-points. The sums over the Fermi surface are at 300 K, without spin–orbit coupling. The plasma frequency is Drude's, unscreened. All electrons are taken to have one mean free path λ, which isn't calculated. Correlations that make electrons heavier are left out."], "structure": {"cell": {"a": 5.258, "b": 5.263, "c": 10.551}, "sites": [["Nb", "2i", 0.2457, 0, 0], ["Nb", "2j", 0.2592, 0, 0.5], ["Nb", "2r", 0, 0.5, 0.1263], ["Nb", "2r", 0, 0.5, 0.3795], ["Nb", "4v", 0.5, 0.2558, 0.2583], ["Sn", "1f", 0.5, 0.5, 0], ["Sn", "2q", 0, 0, 0.2505], ["Ge", "1h", 0.5, 0.5, 0.5]], "relaxed_in": "r²SCAN", "starting_structure": "a calculated one from the Alexandria database"}, "values": {"plasma_frequency_eV": 2.89, "rms_fermi_velocity_1e5_m_per_s": 2.06, "resistivity_times_mean_free_path_1e-16_ohm_m2": 13.7, "lowest_plasma_frequency_eV": 2.86, "highest_plasma_frequency_eV": 2.94, "resistivity_times_mean_free_path_along_best_axis_1e-16_ohm_m2": 13.6, "resistivity_times_mean_free_path_along_worst_axis_1e-16_ohm_m2": 13.8}, "ground_state": {"method": "r²SCAN", "program": "dft", "energy_above_hull_meV_per_atom": 18, "magnetic_order": "none"}, "notes_on_the_results": {"notes": ["The plasma frequency is 2.94 eV along a, 2.87 along b and 2.86 along c, with a root mean square of 2.89. On their own k-mesh, these sums have 1.37 states per eV and atom at the Fermi level.", "The resistivity times λ is 13.6 × 10⁻¹⁶ Ω m² along a, 13.7 along c and 13.8 along b, with a harmonic mean of 13.7."]}, "run_times": {"this_property": ["r²SCAN single point with band energies, 11 runs (16 atoms, 168 k-points): from 13 s (bands at 60 k-points) to 57 s (bands at 732 k-points) on 16 vCPUs (AMD EPYC), summing to 7.5 min.", "BoltzTraP2, band interpolation and Boltzmann transport, 5 runs (16 atoms, 16 bands): from 3 s (60 irreducible k-points) to 32 s (2,197 irreducible k-points) on 4 vCPUs (AMD EPYC), summing to 51 s.", "Together these used 2.0 vCPU-hours."]}}